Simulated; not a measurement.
{"formula": "Zr2Ir3Si5", "space_group": "Ibam", "property": "orbital make-up of the electronic states", "method": {"name": "r²SCAN, with Löwdin's projections of the states", "program": "our DFT code", "known_error": "In our tests on 61 crystals, our DFT code and VASP agreed within 0.05 eV on a centre and 1 point on a share nine times in ten, but another choice of orbitals often changes a share by 10 to 60% of itself, and typically moves a centre by 0.1 eV, or by 0.3 for an early metal's d and 0.7 for a metal's p."}, "notes": ["Our DFT code projects the states on free atoms' orbitals, made orthogonal by Löwdin's method, and our own script averages over energy, so counts and shares are approximate.", "A shell's centre is the mean energy of the middle 80% of its filled states, over all its element's atoms, and its marks are the means around their 10% and 90% points. Its count includes its share of the bonds, so a formally empty shell has one too.", "Energies are from the Fermi level, and states are counted down to −12 eV, or −17 for Zr 4d and Si 3p. A shell may have gaps between its marks, so its centre is a mean and needn't be a level. Weight in a distant band can pull a mark far out, and the centre too.", "Densities of states are of both spins, and are converged to about 5%, except beside narrow peaks and in dips. Those at the Fermi level are averaged over about 0.1 eV, so beside a steep edge they take in its tail.", "The rest of the states lies in shells that aren't named, such as most elements' outer s, or in no orbital, as between the atoms. Most metals' empty p shells aren't projected on, so their neighbours' counts and shares take in part of that weight.", "These states are calculated without spin–orbit coupling, which would split Ir 5d."], "values": {"filled_shells": {"Zr 4d": {"electrons_per_atom": 3.1, "centre_eV": -2.81, "lower_mark_eV": -7.4, "upper_mark_eV": -0.6}, "Ir 5d": {"electrons_per_atom": 8.1, "centre_eV": -4.27, "lower_mark_eV": -6.9, "upper_mark_eV": -2.0}, "Si 3p": {"electrons_per_atom": 2.8, "centre_eV": -4.87, "lower_mark_eV": -9.0, "upper_mark_eV": -1.4}}, "states_at_the_fermi_level_per_eV_per_atom": 0.23, "mean_states_per_eV_per_atom_in_ranges_from_the_fermi_level": {"−1.5 to 0 eV": 0.35, "−0.3 to 0 eV": 0.21, "0 to 0.3 eV": 0.28, "0 to 1.5 eV": 0.37}, "shares_at_the_fermi_level_percent": {"Zr 4d": 43, "Ir 5d": 23, "Si 3p": 20, "the rest": 14}, "states_at_the_fermi_level_per_eV_per_atom_of_its_element": {"Zr 4d": 0.49, "Ir 5d": 0.17, "Si 3p": 0.092}}, "structure": {"cell": {"a": 9.942, "b": 10.929, "c": 5.774}, "sites": [["Zr", "8j", 0.219, 0.3661, 0], ["Ir", "4a", 0, 0, 0.25], ["Ir", "8j", 0.1174, 0.6393, 0], ["Si", "4b", 0.5, 0, 0.25], ["Si", "8g", 0, 0.2284, 0.25], ["Si", "8j", 0.1562, 0.1057, 0]], "relaxed_in": "r²SCAN", "starting_structure": "a calculated one from the Alexandria database"}, "ground_state": {"method": "r²SCAN", "program": "our DFT code", "energy_above_hull_meV_per_atom": 4, "magnetic_order": "none"}, "notes_on_the_results": {"notes": ["Within 1.5 eV of the Fermi level the density of states, per eV and atom and averaged over about 0.1 eV, is highest (0.63) at the upper end of that range. Within 1.5 eV of the Fermi level it is lowest (0.20) at −0.20 eV."]}, "run_times": {"this_property": ["Our DFT code, r²SCAN single point with density of states (20 atoms, 7×7×7 k-mesh, 13×13×13 k-mesh for the density of states): 83 s on 16 vCPUs (AMD EPYC)."]}}